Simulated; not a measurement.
{"formula": "Mn3SnN", "space_group": "Pm-3m", "property": "phonon spectrum", "method": {"name": "harmonic phonons by finite displacements in r²SCAN", "program": "The DFT code for the forces and phonopy 4.13 for the interpolation, with our own scripts for the force constants and sums", "known_error": "In our tests on crystals that r²SCAN makes magnetic metals, the highest optical frequency at Γ, without any longitudinal shift, was typically 4% from the measured one and at worst 19% (12 crystals), but it gave a stable ferromagnet (hcp Co) a large imaginary mode in two programs."}, "notes": ["The force constants are from frozen waves at 6 distinct wavevectors, on a superlattice that is at least 11 Å across.", "Its magnetic state has less symmetry than its space group, as has any distortion that comes with it, which can split modes, and where it makes two kinds of one named point, the softer is listed.", "The electrons are smeared by 0.15 eV, which weakens any anomaly that comes from the Fermi surface.", "The sums over the modes are given whether or not the crystal survives to each temperature, and leave out anharmonicity, thermal expansion, the electrons' part and the spins' part.", "The k-points can move a metal's low modes far: in our tests a denser mesh raised one by half in one metal, and made a large imaginary one real in another.", "An instability that the Fermi surface causes between the calculated wavevectors could be missed, as could a weak one to a uniform strain.", "The Debye temperature is that of a Debye spectrum with the same mean frequency, and can lie far from the usual one, which rests on the sound waves.", "The dispersion's lines are in the reciprocal axes of the conventional cell, and run from Γ up to the wave that doubles the primitive cell. A point with * is interpolated, which is least sure for the lowest branches, and can make a real mode imaginary. The moments make some equivalent directions unlike. Each line is only one of those, and its indices don't say which.", "The values leave out spin–orbit coupling.", "The remaining notes are on the crystal's structure and ground state.", "A non-collinear magnetic order, of which none was calculated, may be lower.", "r²SCAN can give a metal moments that are too large, or that the real one lacks, and can choose the wrong order.", "r²SCAN's large moments on Mn made several metals' volumes over 5% too large in our tests."], "caution": "The crystal's structure or ground state is in some doubt; see the notes after the results.", "structure": {"cell": {"a": 4.087}, "sites": [["Mn", "3c", 0, 0.5, 0.5], ["Sn", "1a", 0, 0, 0], ["N", "1b", 0.5, 0.5, 0.5]], "relaxed_in": "r²SCAN", "starting_structure": "a calculated one from the Materials Project"}, "values": {"has_imaginary_modes": false, "highest_frequency_cm-1": 508, "optical_frequencies_at_gamma_cm-1": [152, 153, 153, 160, 160, 172, 228, 228, 229, 466, 466, 508], "frequencies_at_zone_boundary_cm-1": {"R": [100, 100, 116, 118, 118, 157, 182, 182, 218, 225, 225, 323, 409, 462, 462], "X": [106, 108, 114, 116, 130, 162, 166, 170, 187, 204, 219, 235, 453, 457, 489], "M": [107, 108, 112, 128, 159, 164, 170, 173, 182, 191, 216, 286, 431, 470, 479]}, "dispersion_cm-1": {"(ζ, 0, 0)": {"ζ = 0": [0, 0, 0, 152, 153, 153, 160, 160, 172, 228, 228, 229, 466, 466, 508], "ζ = 1/8*": [32, 33, 44, 151, 151, 155, 161, 161, 172, 226, 228, 229, 465, 468, 505], "ζ = 1/4*": [62, 62, 85, 144, 144, 161, 162, 165, 175, 219, 224, 231, 462, 471, 495], "ζ = 3/8*": [88, 88, 117, 130, 131, 162, 166, 168, 182, 210, 221, 233, 459, 462, 489], "ζ = 1/2": [106, 108, 114, 116, 130, 162, 166, 170, 187, 204, 219, 235, 453, 457, 489]}, "(ζ, ζ, 0)": {"ζ = 0": [0, 0, 0, 152, 153, 153, 160, 160, 172, 228, 228, 229, 466, 466, 508], "ζ = 1/8*": [34, 45, 66, 150, 151, 154, 162, 165, 171, 224, 225, 233, 467, 469, 504], "ζ = 1/4*": [65, 83, 115, 143, 144, 152, 166, 170, 184, 214, 214, 249, 465, 474, 488], "ζ = 3/8*": [90, 112, 118, 128, 147, 162, 169, 175, 191, 201, 206, 272, 448, 473, 478], "ζ = 1/2": [107, 108, 112, 128, 159, 164, 170, 173, 182, 191, 216, 286, 431, 470, 479]}, "(ζ, ζ, ζ)": {"ζ = 0": [0, 0, 0, 152, 153, 153, 160, 160, 172, 228, 228, 229, 466, 466, 508], "ζ = 1/8*": [42, 42, 82, 150, 150, 153, 166, 166, 171, 224, 224, 239, 468, 468, 506], "ζ = 1/4": [77, 77, 122, 137, 137, 167, 172, 182, 182, 215, 215, 267, 470, 470, 487], "ζ = 3/8*": [98, 98, 118, 121, 121, 161, 185, 185, 206, 219, 219, 302, 441, 466, 466], "ζ = 1/2": [100, 100, 116, 118, 118, 157, 182, 182, 218, 225, 225, 323, 409, 462, 462]}}, "density_of_states": {"bin_width_cm-1": 40, "percent_of_modes": [0, 3, 16, 20, 21, 14, 4, 2, 0, 0, 1, 15, 4]}, "mean_frequency_cm-1": 223, "mean_frequency_by_element_cm-1": {"Mn": 181, "Sn": 126, "N": 446}, "debye_temperature_of_the_mean_frequency_K": 428, "widest_gap_cm-1": 86, "branch_groups": [{"branches": 12, "range_cm-1": [0, 323], "kinetic_energy_percent": {"Mn": 73, "Sn": 25}}, {"branches": 3, "range_cm-1": [409, 508], "kinetic_energy_percent": {"N": 93}}], "zero_point_energy_meV_per_atom": 41.5, "vibrational_free_energy_meV_per_atom": {"50 K": 41, "100 K": 39, "200 K": 24, "298 K": -1, "600 K": -118, "1000 K": -332}, "vibrational_entropy_J_per_K_mol_atoms": {"50 K": 2.0, "100 K": 8.4, "200 K": 20.0, "298 K": 28.4, "600 K": 44.8, "1000 K": 57.2}, "isochoric_heat_capacity_J_per_K_mol_atoms": {"50 K": 5.3, "100 K": 13.2, "200 K": 19.8, "298 K": 22.2, "600 K": 24.2, "1000 K": 24.7}, "isochoric_specific_heat_at_298_K_J_per_g_K": 0.373, "mean_on_site_force_constant_N_per_m": {"Mn": 121, "Sn": 121, "N": 169}, "rms_displacement_along_one_axis_at_298_K_Å": {"Mn": 0.081, "Sn": 0.073, "N": 0.075}, "rms_displacement_along_one_axis_at_0_K_Å": {"Mn": 0.044, "Sn": 0.035, "N": 0.055}}, "ground_state": {"method": "r²SCAN", "program": "dft", "energy_above_hull_meV_per_atom": 0, "magnetic_order": "antiferromagnetic", "kind_of_order_is_decided_in_this_method": false}, "notes_on_the_results": {"notes": ["The zone's boundary is listed only where a wave doubles the cell. The softest mode there has 100% of its kinetic energy on Mn. Mn moves furthest.", "The forces are those of its calculated antiferromagnetic order at 0 K.", "The remaining notes are on the crystal's structure and ground state.", "The magnetic order is undecided, since the lowest states are too close to rank with confidence.", "In its magnetic order, a distortion strains the crystal by up to 2.7%, which is averaged out in the structure that is given."]}, "run_times": {"this_property": ["r²SCAN single point, 30 runs (spin-polarised): from 7 s (10 atoms, 784 k-points) to 2.1 min (20 atoms, 392 k-points) on 16 vCPUs, summing to 35 min.", "phonopy, phonon spectrum and thermal properties from given force constants (5 atoms): 2 s on 4 vCPUs (AMD EPYC).", "phonopy, phonon density of states from given force constants (5 atoms): 1 s on 4 vCPUs (AMD EPYC).", "phonopy, phonon dispersion from given force constants (5 atoms): 2 s on 4 vCPUs (AMD EPYC).", "Together these used 9.2 vCPU-hours."]}}